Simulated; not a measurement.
{"material": "amorphous Al₅₂La₄₈ oxynitride with 41% N", "family": "amorphous high-κ oxides", "design": {"base": "Al", "second": "La", "second_percent": 48, "third": null, "third_percent": 0, "fourth": null, "fourth_percent": 0, "nitrogen": 41}, "nominal_atomic_percent": {"Al": 23.16, "La": 21.38, "N": 22.74, "O": 32.72}, "method": "One cell of this glass, which learned potentials quenched from the melt and DFT then relaxed. One cell's values scatter about the glass's. Springs kept the hot anions from pairing. So fast a quench leaves more disorder than a real glass has, and the composition may really crystallise or unmix. VASP then calculated the cells in r²SCAN+rVV10 at one k-point, without spin. A cell counts as relaxed if no force is over 0.15 eV/Å. A learned potential proposes how the ions follow a strain or a field, and directions in which it slides are pinned. That can leave one cell's modulus a fifth too high. The moduli are Voigt's averages, an upper bound. Neighbours are counted within 1.32 times the cation's usual distance to its three nearest anions, and their means are over the cations. The mean bond length averages each kind of bond's median. The formation energy is from the elements' crystals and molecules, whose runs had their own cutoff and k-meshes, with no correction. The electrons' responses are plain r²SCAN's. The spectrum is of independent electrons on a finer mesh, with the empty bands raised by HSE06's shift. Tauc's line is fitted where α is 30,000 to 200,000 per cm, and no gap is given where it ends well below the cells' lowest transitions. The index is at 633 nm, from ε∞ in a finite field, with that spectrum's dispersion.", "check_against_measurements": {"summary": "Against measurements on dense films and bulk glasses of oxides and oxynitrides, this method's mean error, and its root-mean-square error in a change, were: density 1% low and 5% (45 cases); Young's modulus 18% low and 21% (29 cases); index 1% high and 3% (34 cases); dielectric constant κ 3% low and 37% (76 cases); Tauc gap 13% low and 23% (31 cases, and 1 with no value). Over amorphous materials of all sorts, they were 1% high and 2% for 50 bond lengths, and 1% high and 13% for 53 coordination numbers. No formation energy or thermal conductivity was compared.", "properties": {"density": {"bar": "met", "least_change_taken_as_resolved": "12%"}, "Young's modulus": {"bar": "missed, with an error in a change of 21% (23% among films), against a bar of 11% and 64% for predicting no change", "least_change_taken_as_resolved": "26%"}, "refractive index": {"bar": "missed, with an error in a change of 4.1% among films, against a bar of 3.5% and 19% for predicting no change", "least_change_taken_as_resolved": "7%"}, "dielectric constant κ": {"bar": "missed, with an error in a change of 37% (45% among films), against a bar of 15% and 90% for predicting no change", "least_change_taken_as_resolved": "57%"}, "Tauc gap": {"bar": "missed, with an error in a change of 23%, against a bar of 9% and 39% for predicting no change", "least_change_taken_as_resolved": "26%"}, "mean bond length": {"bar": "missed, with an error in a change of 2.7% among films, against a bar of 2% and 22% for predicting no change", "least_change_taken_as_resolved": "4%"}, "mean coordination number": {"bar": "missed, with an error in a change of 13% (15% among films), against a bar of 10% and 69% for predicting no change", "least_change_taken_as_resolved": "17%"}}}, "known_limit": "In the comparison with measurements, five of nine films with much La or Zr had a calculated κ of 1.6 to 1.8 times the measured one, though two of LaLuO₃ had a third too little. So a rise in κ that comes from adding either may not be real.", "atoms_in_the_cell": {"Al": 23, "La": 22, "N": 23, "O": 33}, "density_g_per_cm3": 5.073, "youngs_modulus_gpa": 120.019, "mean_coordination": 5.311, "mean_bond_length_angstrom": 2.259, "formation_energy_ev_per_atom": -2.618, "static_dielectric_constant": 20.3, "refractive_index": 2.147, "tauc_gap_ev": 3.446, "bulk_modulus_gpa": 106.439, "shear_modulus_gpa": 45.737, "electronic_dielectric_constant": 4.401, "hse06_gap_between_levels_at_gamma_ev": 3.422, "failures": [], "structure_from_the_learned_potential": {"cubic_cell_side_angstrom": 11.393, "positions_angstrom": {"Al": [[5.67, 2.087, 11.047], [0.318, 1.094, 10.669], [5.927, 9.308, 5.289], [2.55, 2.449, 10.334], [1.95, 5.301, 11.196], [10.005, 4.924, 3.241], [8.308, 7.454, 3.665], [4.791, 9.139, 8.633], [9.884, 8.386, 6.623], [0.662, 11.107, 1.995], [5.904, 11.133, 1.535], [6.751, 10.864, 10.145], [0.2, 3.91, 0.915], [1.929, 1.838, 7.413], [6.045, 3.765, 7.912], [3.066, 4.726, 8.409], [3.145, 7.495, 9.63], [10.443, 0.568, 6.368], [5.928, 8.422, 11.22], [6.41, 0.769, 3.862], [2.185, 5.413, 3.325], [9.025, 8.906, 9.495], [9.295, 0.609, 9.069]], "La": [[0.674, 7.596, 1.189], [8.546, 6.706, 0.634], [2.958, 11.204, 4.77], [4.531, 7.849, 2.608], [3.29, 7.652, 6.488], [9.635, 10.31, 0.54], [0.086, 2.12, 3.834], [0.436, 4.931, 6.152], [3.263, 2.421, 1.996], [3.223, 10.716, 10.867], [0.567, 8.073, 4.485], [5.353, 5.163, 10.73], [8.326, 2.919, 5.829], [9.23, 3.804, 9.466], [6.992, 6.732, 8.059], [9.049, 10.366, 4.12], [3.838, 3.709, 5.638], [11.302, 6.737, 9.108], [6.334, 4.537, 2.865], [0.939, 10.28, 7.851], [5.694, 0.592, 7.423], [8.462, 1.973, 1.442]], "N": [[10.26, 10.138, 6.294], [2.906, 9.039, 8.628], [3.883, 1.598, 11.294], [6.745, 0.662, 0.147], [9.86, 1.513, 10.587], [5.033, 9.599, 1.004], [1.853, 0.752, 2.897], [9.03, 7.796, 8.097], [10.275, 3.513, 2.07], [2.154, 3.667, 7.222], [0.677, 10.868, 0.17], [2.408, 7.086, 11.209], [8.389, 5.778, 2.961], [6.204, 3.489, 0.869], [1.648, 1.218, 9.208], [0.838, 0.904, 6.256], [4.782, 5.051, 7.687], [11.381, 5.258, 11.06], [7.545, 9.176, 10.586], [6.518, 11.045, 5.3], [5.118, 10.723, 9.346], [3.029, 4.225, 10.177], [5.077, 7.611, 9.711]], "O": [[4.939, 0.683, 2.85], [9.574, 1.152, 4.931], [0.086, 7.467, 6.775], [4.305, 9.104, 4.582], [5.997, 2.741, 6.476], [7.619, 0.254, 8.814], [0.291, 9.498, 2.683], [7.411, 11.311, 2.6], [7.699, 4.384, 7.672], [5.962, 2.878, 9.431], [2.249, 6.106, 5.152], [10.149, 8.138, 10.815], [8.862, 8.51, 2.287], [10.327, 0.385, 2.323], [2.316, 7.243, 2.813], [5.548, 8.744, 7.013], [3.53, 1.329, 6.551], [2.342, 6.365, 8.42], [10.014, 10.383, 9.31], [1.943, 9.43, 5.846], [1.845, 4.679, 1.544], [7.684, 5.63, 10.124], [6.765, 8.079, 4.296], [9.436, 7.878, 4.96], [9.615, 1.597, 7.612], [6.147, 6.92, 0.925], [10.601, 4.829, 8.121], [4.108, 5.096, 3.302], [7.062, 2.437, 3.796], [10.072, 4.078, 4.843], [0.064, 5.992, 3.316], [1.126, 2.487, 0.204], [1.88, 3.712, 4.086]]}}, "structure_relaxed_by_dft": {"cubic_cell_side_angstrom": 11.401, "positions_angstrom": {"Al": [[5.674, 2.072, 11.047], [0.321, 1.094, 10.675], [5.951, 9.316, 5.318], [2.543, 2.474, 10.334], [1.839, 5.292, 11.137], [10.033, 4.909, 3.277], [8.358, 7.462, 3.682], [4.782, 9.138, 8.653], [9.904, 8.403, 6.643], [0.686, 11.12, 1.999], [5.893, 11.141, 1.557], [6.736, 10.848, 10.166], [0.147, 3.877, 0.904], [1.949, 1.832, 7.406], [6.06, 3.765, 7.914], [3.101, 4.742, 8.394], [3.102, 7.496, 9.593], [10.434, 0.589, 6.405], [5.896, 8.415, 11.246], [6.423, 0.793, 3.88], [2.18, 5.415, 3.298], [9.014, 8.924, 9.513], [9.286, 0.613, 9.113]], "La": [[0.61, 7.562, 1.225], [8.537, 6.701, 0.63], [3.014, 11.215, 4.729], [4.56, 7.836, 2.647], [3.312, 7.664, 6.485], [9.654, 10.282, 0.581], [0.098, 2.095, 3.877], [0.497, 4.951, 6.158], [3.241, 2.474, 1.988], [3.204, 10.748, 10.866], [0.583, 8.098, 4.483], [5.357, 5.132, 10.734], [8.355, 2.954, 5.853], [9.35, 3.832, 9.486], [7.006, 6.742, 8.111], [9.023, 10.383, 4.168], [3.862, 3.702, 5.614], [11.332, 6.788, 9.126], [6.359, 4.508, 2.848], [0.95, 10.279, 7.804], [5.718, 0.584, 7.436], [8.483, 1.954, 1.422]], "N": [[10.269, 10.165, 6.318], [2.901, 9.044, 8.589], [3.875, 1.63, 11.305], [6.722, 0.638, 0.155], [9.869, 1.53, 10.624], [5.011, 9.593, 1.038], [1.875, 0.764, 2.897], [9.052, 7.81, 8.117], [10.262, 3.497, 2.1], [2.217, 3.656, 7.211], [0.685, 10.891, 0.175], [2.12, 7.112, 11.036], [8.422, 5.779, 2.996], [6.234, 3.476, 0.847], [1.643, 1.24, 9.214], [0.814, 0.963, 6.242], [4.821, 5.087, 7.72], [11.266, 5.165, 11.002], [7.517, 9.151, 10.596], [6.51, 11.062, 5.31], [5.107, 10.726, 9.362], [2.999, 4.258, 10.17], [5.011, 7.613, 9.76]], "O": [[4.944, 0.735, 2.871], [9.555, 1.151, 4.969], [0.118, 7.537, 6.794], [4.342, 9.086, 4.596], [5.993, 2.746, 6.475], [7.622, 0.222, 8.85], [0.354, 9.5, 2.667], [7.402, 11.327, 2.614], [7.706, 4.402, 7.682], [5.938, 2.851, 9.419], [2.327, 6.102, 5.115], [10.121, 8.141, 10.844], [8.919, 8.526, 2.307], [10.353, 0.349, 2.364], [2.346, 7.232, 2.763], [5.575, 8.759, 7.038], [3.534, 1.279, 6.551], [2.344, 6.358, 8.347], [10.008, 10.398, 9.361], [1.965, 9.457, 5.807], [1.768, 4.731, 1.496], [7.697, 5.63, 10.148], [6.83, 8.115, 4.332], [9.49, 7.915, 4.966], [9.613, 1.605, 7.658], [6.129, 6.905, 0.929], [10.639, 4.876, 8.072], [4.095, 5.024, 3.207], [7.08, 2.454, 3.822], [10.123, 4.074, 4.877], [0.105, 5.957, 3.367], [1.126, 2.491, 0.202], [1.899, 3.7, 4.049]]}}, "run_times": ["melt and quench on the learned potential PET-MAD-S 1.6 (with VASP's single points, to correct its pressure), 6 runs (99 to 101 atoms): 7,029 to 7,885 s each on 4 vCPUs (AMD EPYC).", "r²SCAN+rVV10 relaxation in VASP, 6 runs (99 to 101 atoms): 502 to 3,657 s each on 16 vCPUs (AMD EPYC).", "r²SCAN response to a field in VASP, 4 runs (101 atoms): 2,677 to 4,606 s each on 16 vCPUs (AMD EPYC).", "r²SCAN+rVV10 force constants in VASP, 4 runs (101 atoms): 706 to 1,269 s each on 16 vCPUs (AMD EPYC).", "r²SCAN+rVV10 elastic constants in VASP, 6 runs (99 to 101 atoms): 1,269 to 2,046 s each on 16 vCPUs (AMD EPYC, Intel Xeon).", "HSE06 levels in VASP, 4 runs (101 atoms): 412 to 685 s each on 16 vCPUs (AMD EPYC).", "r²SCAN optical spectrum in VASP, 4 runs (101 atoms): 1,125 to 1,228 s each on 16 vCPUs (AMD EPYC)."]}